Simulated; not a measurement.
{"formula": "Ba2PrOsO6", "space_group": "Fm-3m", "property": "refractive index and optical absorption", "method": {"name": "r²SCAN by independent particles, moved to HSE06's gap, without excitons, local fields, phonons or spin–orbit coupling", "program": "our DFT code", "known_error": "We have no test on magnets or with 4f electrons held in the core, and in our tests on 54 other crystals with direct gaps over 1.2 eV, it missed the refractive index measured below the gap by 3% on average."}, "notes": ["Spin–orbit coupling, which is left out, may change the gap and this spectrum.", "Spin–orbit coupling, which is left out, may lower the onsets.", "The onsets share the error of HSE06's gap. In our one test on a magnet of a 4d or 5d metal HSE06's gap was about 2 eV wider than the measured one, and in 44 magnetic insulators of 3d metals it missed by 0.7 eV on average.", "The remaining notes are on the crystal's structure and ground state.", "Pr is calculated as trivalent, with its 4f electrons held in the core, so their moment and levels are left out. Its PAW file is pslibrary's, regenerated with an added f projector that was set by agreement with VASP.", "Pr's filled 4f level can really lie above the anions' bands, and narrow the gap greatly.", "The ground state's values with spin–orbit coupling are our DFT code's without it, plus the changes that VASP finds in r²SCAN, since our DFT code can't add it with our PAW files that hold 4f electrons in the core.", "The magnetic orders were compared without spin–orbit coupling, which is strong on Os, and can change which is lowest.", "r²SCAN can choose the wrong magnetic order, or give one to a crystal that really has none."], "caution": "Some of these results are doubtful; see the notes after them.", "structure": {"cell": {"a": 8.575}, "sites": [["Ba", "8c", 0.25, 0.25, 0.25], ["Pr", "4a", 0, 0, 0], ["Os", "4b", 0.5, 0.5, 0.5], ["O", "24e", 0.2716, 0, 0]], "relaxed_in": "r²SCAN", "starting_structure": "a calculated one from the Open Quantum Materials Database"}, "values": {"refractive_index_at_long_wavelengths": 2.21, "electronic_permittivity": 4.89, "refractive_index_at_589_nm": 2.37, "abbe_number": null, "onset_of_direct_absorption_at_1_per_μm_eV": 2.79, "onset_above_band_gap_eV": 0.91, "onset_of_direct_absorption_at_10_per_μm_eV": 2.88, "direct_absorption_at_589_nm_per_μm": 0, "efficiency_of_an_ideal_solar_cell_0.5_μm_thick_by_direct_absorption_percent": 6.0}, "ground_state": {"method": "r²SCAN", "program": "our DFT code", "energy_above_hull_meV_per_atom": 0, "magnetic_order_without_4f_moments": "antiferromagnetic"}, "notes_on_the_results": {"notes": ["Every transition is moved up by 1.15 eV, which makes the least direct gap 2.13 eV, as in HSE06. The band gap in HSE06 is 1.88 eV, and without phonons nothing is absorbed between the two.", "The transition across r²SCAN's least direct gap is weak: its Kane energy 2|p|²/m is 0.04 eV, as a mean over polarisations. That is summed over the 2 transitions within about 0.03 eV of the lowest. The first transition at that point whose mean Kane energy is 1 eV or more lies 2.04 eV higher.", "Direct absorption that is under 1 per μm, but can still matter in a thick piece, begins at the least direct gap of 2.13 eV.", "The polarisations' onsets lie close together: their spread, from where one reaches 1 per μm to where all do, is 0.07 eV.", "Up to 9 eV, the mean ε₂, smoothed by 0.1 eV, has peaks of 6.6 at 3.0 eV, 6.7 at 5.3 eV and 8.2 at 8.0 eV.", "The mean index rises by 0.2241 from 656 to 486 nm, for an Abbe number of 6.1, which doesn't count, since the crystal absorbs at or near those wavelengths.", "Sunlight (AM1.5G) offers 17.4 mA/cm² above the band gap of 1.88 eV, of which a film 500 nm thick on a mirror, with no reflection at its front, absorbs 4.2 by direct transitions. With only the radiative loss of a perfect absorber with that gap, a film's efficiency would be 6.0%. That is as uncertain as the absorption near the edge.", "The shift exceeds the gap that it corrects, so the strength of the absorption near the edge is uncertain. Where that absorption is strong, the index is uncertain too, even at long wavelengths. In a magnet one shift for all transitions is crude, and those within an ion's own shell, which colour many such crystals, are missing. Its magnetic order, with its orbitals, has less symmetry than the given structure, and so adds to any difference between polarisations. Domains, or warmth, would average that part out. If p, d or f levels of Os form a band edge, spin–orbit coupling mixes them, which can brighten a weak or forbidden transition, though not one that parity forbids. The 4f electrons of Pr are held in the core, so every transition from or to them is missing, and the real crystal can absorb light below these onsets.", "The order of its spins splits polarisations that the given structure makes alike, so the spread of the onsets is unsure, and the birefringence may owe something to that order.", "The remaining notes are on the crystal's structure and ground state.", "Without a U, the gap in r²SCAN of a compound with moments on an open d shell can be several times too narrow."]}, "run_times": {"this_property": ["Our DFT code, HSE06 single point with band energies (20 atoms, 32 k-points, bands at 1 k-point, spin-polarised): 2.5 min on 16 vCPUs (Intel Xeon).", "Our DFT code, r²SCAN single point with independent-particle optics (20 atoms, 108 k-points, 189 bands, k·p interpolation between the k-points, spin-polarised): 2.8 min on 4 vCPUs (Intel Xeon).", "Our DFT code, r²SCAN single point with independent-particle optics (20 atoms, 108 k-points, 1 k-point for the optics, 67 empty bands, spin-polarised): 26 s on 16 vCPUs (Intel Xeon).", "Together these used 59 vCPU-minutes."]}}